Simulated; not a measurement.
{"formula": "C9H12OS5", "space_group": "P-1", "property": "electric field gradients and quadrupole couplings", "method": {"name": "r²SCAN+rVV10", "program": "dft", "known_error": "In our tests on 74 crystals, 83 quadrupole couplings of various elements lay typically 10% from the measured ones, and within 25% four times in five, though small ones can be far off."}, "notes": ["The gradients are for atoms at rest. Vzz is the tensor's principal value of largest size. A coupling is the size of eQVzz/h, for the isotope's tabulated quadrupole moment Q (Stone, IAEA, INDC(NDS)-0833, 2021). A site's number counts its element's sites in the structure's order.", "Our tests had no ²H. Where water or a CH₃, NH₃ or NH₄ group turns, a measured coupling is an average, and can be far smaller.", "The remaining notes are on the crystal's structure and ground state.", "In a crystal of molecules, the gap in r²SCAN+rVV10 was typically 35 to 45% narrower than by G₀W₀ in our tests."], "caution": "Some of these results are doubtful; see the notes after them.", "structure": {"cell": {"a": 8.248, "b": 8.619, "c": 9.791, "alpha": 98.38, "beta": 106.61, "gamma": 113.12}, "sites": [["C", "2i", 0.017, 0.3284, 0.1303], ["C", "2i", 0.1125, 0.9875, 0.3073], ["C", "2i", 0.1806, 0.7677, 0.871], ["C", "2i", 0.2136, 0.8801, 0.3457], ["C", "2i", 0.2248, 0.3266, 0.8599], ["C", "2i", 0.2218, 0.3064, 0.0103], ["C", "2i", 0.3308, 0.6878, 0.4917], ["C", "2i", 0.341, 0.8608, 0.2925], ["C", "2i", 0.4072, 0.9381, 0.1802], ["H", "2i", 0.051, 0.4645, 0.1274], ["H", "2i", 0.1194, 0.335, 0.2349], ["H", "2i", 0.1229, 0.0235, 0.2069], ["H", "2i", 0.1487, 0.4007, 0.8211], ["H", "2i", 0.1731, 0.1082, 0.3992], ["H", "2i", 0.188, 0.7006, 0.7707], ["H", "2i", 0.2133, 0.9032, 0.8696], ["H", "2i", 0.2853, 0.2212, 0.0447], ["H", "2i", 0.3074, 0.4374, 0.092], ["H", "2i", 0.3349, 1.0133, 0.1387], ["H", "2i", 0.3719, 0.4018, 0.8703], ["H", "2i", 0.4403, 0.9725, 0.7689], ["O", "2i", 0.0318, 0.2359, 0.006], ["S", "2i", 0.1358, 0.1246, 0.7143], ["S", "2i", 0.1671, 0.7692, 0.4763], ["S", "2i", 0.3747, 0.7737, 0.0204], ["S", "2i", 0.3699, 0.5762, 0.6104], ["S", "2i", 0.4442, 0.7354, 0.3683]], "relaxed_in": "r²SCAN+rVV10", "starting_structure": "a measured one from the Crystallography Open Database"}, "values": {"sites": {"C1": {"Vzz_1e21_V_per_m2": 3.61, "asymmetry": 0.15}, "C2": {"Vzz_1e21_V_per_m2": 2.2, "asymmetry": 0.8}, "C3": {"Vzz_1e21_V_per_m2": 2.63, "asymmetry": 0.23}, "C4": {"Vzz_1e21_V_per_m2": -1.86, "asymmetry": 0.44}, "C5": {"Vzz_1e21_V_per_m2": 2.37, "asymmetry": 0.17}, "C6": {"Vzz_1e21_V_per_m2": 3.72, "asymmetry": 0.32}, "C7": {"Vzz_1e21_V_per_m2": -1.93, "asymmetry": 0.57}, "C8": {"Vzz_1e21_V_per_m2": -1.88, "asymmetry": 0.29}, "C9": {"Vzz_1e21_V_per_m2": 2.21, "asymmetry": 0.81}, "H1": {"Vzz_1e21_V_per_m2": 2.56, "asymmetry": 0.07, "isotope": "2H", "quadrupole_coupling_size_MHz": 0.177, "highest_NQR_line_MHz": 0.136}, "H2": {"Vzz_1e21_V_per_m2": 2.54, "asymmetry": 0.07, "isotope": "2H", "quadrupole_coupling_size_MHz": 0.175, "highest_NQR_line_MHz": 0.134}, "H3": {"Vzz_1e21_V_per_m2": 2.74, "asymmetry": 0.06, "isotope": "2H", "quadrupole_coupling_size_MHz": 0.19, "highest_NQR_line_MHz": 0.145}, "H4": {"Vzz_1e21_V_per_m2": 2.74, "asymmetry": 0.04, "isotope": "2H", "quadrupole_coupling_size_MHz": 0.189, "highest_NQR_line_MHz": 0.144}, "H5": {"Vzz_1e21_V_per_m2": 2.63, "asymmetry": 0.03, "isotope": "2H", "quadrupole_coupling_size_MHz": 0.182, "highest_NQR_line_MHz": 0.138}, "H6": {"Vzz_1e21_V_per_m2": 2.62, "asymmetry": 0.03, "isotope": "2H", "quadrupole_coupling_size_MHz": 0.181, "highest_NQR_line_MHz": 0.137}, "H7": {"Vzz_1e21_V_per_m2": 2.63, "asymmetry": 0.03, "isotope": "2H", "quadrupole_coupling_size_MHz": 0.182, "highest_NQR_line_MHz": 0.138}, "H8": {"Vzz_1e21_V_per_m2": 2.66, "asymmetry": 0.07, "isotope": "2H", "quadrupole_coupling_size_MHz": 0.184, "highest_NQR_line_MHz": 0.141}, "H9": {"Vzz_1e21_V_per_m2": 2.6, "asymmetry": 0.11, "isotope": "2H", "quadrupole_coupling_size_MHz": 0.18, "highest_NQR_line_MHz": 0.14}, "H10": {"Vzz_1e21_V_per_m2": 2.82, "asymmetry": 0.05, "isotope": "2H", "quadrupole_coupling_size_MHz": 0.195, "highest_NQR_line_MHz": 0.149}, "H11": {"Vzz_1e21_V_per_m2": 2.75, "asymmetry": 0.05, "isotope": "2H", "quadrupole_coupling_size_MHz": 0.19, "highest_NQR_line_MHz": 0.145}, "H12": {"Vzz_1e21_V_per_m2": 2.72, "asymmetry": 0.03, "isotope": "2H", "quadrupole_coupling_size_MHz": 0.188, "highest_NQR_line_MHz": 0.142}, "O": {"Vzz_1e21_V_per_m2": -19.0, "asymmetry": 0.92, "Vzz_axis": "at 90° to its shortest bond (to C)", "isotope": "17O", "quadrupole_coupling_size_MHz": 11.7, "highest_NQR_line_MHz": 3.15}, "S1": {"Vzz_1e21_V_per_m2": -26.0, "asymmetry": 0.64, "isotope": "33S", "quadrupole_coupling_size_MHz": 43.7, "highest_NQR_line_MHz": 23.3}, "S2": {"Vzz_1e21_V_per_m2": 17.5, "asymmetry": 0.66, "isotope": "33S", "quadrupole_coupling_size_MHz": 29.3, "highest_NQR_line_MHz": 15.7}, "S3": {"Vzz_1e21_V_per_m2": -26.8, "asymmetry": 0.64, "isotope": "33S", "quadrupole_coupling_size_MHz": 44.9, "highest_NQR_line_MHz": 23.9}, "S4": {"Vzz_1e21_V_per_m2": -19.4, "asymmetry": 0.9, "isotope": "33S", "quadrupole_coupling_size_MHz": 32.6, "highest_NQR_line_MHz": 18.4}, "S5": {"Vzz_1e21_V_per_m2": 17.5, "asymmetry": 0.68, "isotope": "33S", "quadrupole_coupling_size_MHz": 29.4, "highest_NQR_line_MHz": 15.8}}}, "ground_state": {"method": "r²SCAN+rVV10", "program": "dft", "energy_above_hull_meV_per_atom": 168, "magnetic_order": "none"}, "notes_on_the_results": {"notes": ["By Löwdin's projections, O's p orbital along the axis of Vzz holds 1.90 electrons, and the two across it 1.43 each on average. These counts move charge from anions to cations, so they compare only between sites with like neighbours, and to about 0.03 electron. In our tests such counts followed large changes of a gradient, but not always those of about 10%.", "Where the asymmetry is near 1, Vzz's sign and axis say little.", "The remaining notes are on the crystal's structure and ground state.", "Its volume ends 6% smaller than in the measured structure from which it began. The calculation leaves out thermal and zero-point expansion."]}, "run_times": {"this_property": ["r²SCAN+rVV10 single point with electric field gradients (54 atoms, 72 k-points): 20 s on 16 vCPUs (AMD EPYC).", "r²SCAN+rVV10 single point (54 atoms, 72 k-points): 34 s on 16 vCPUs (AMD EPYC).", "Together these used 14 vCPU-minutes."]}}